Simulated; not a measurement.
{"step": "CHCHC* → CHC* + CH*", "face": "η₂-CuAl(001)", "about": "Part of a network of reactions for the thermal atomic layer deposition of CuAl on itself. The slab was cut from the crystal at rev-vdW-DF2's lattice (a = 12.064, b = 4.085, c = 6.914 Å), and is 11.3 Å thick, with its lowest 70% of atoms held and Al and Cu outermost. That cell is monoclinic, with β = 124.9°. In rev-vdW-DF2 it had the lowest surface energy of 43 endings of 6 low-index faces that aren't polar, each in its smallest cell, at chemical potentials midway between those of the film's equilibria with its two neighbouring solids. In rev-vdW-DF2's tests of this slab with Cl, CO and an adatom, a finer k-mesh than the energies' moved an energy of adsorption by up to 0.02 eV (1.6%), a wider cell (where the site was the same) by 0.01 eV (1.1%), and more held layers by 0.05 eV (3.6%), where the percentages are of those energies' mean size. The film is taken to be this form of the crystal, though it may grow in another, or be amorphous.", "method": "Plane-wave PAW DFT in our DFT code. rev-vdW-DF2 made the structures and vibrations, from starts that learned potentials proposed, and r²SCAN+rVV10, optB88-vdW and RPBE are single points on those structures. optB88-vdW is close kin to rev-vdW-DF2, so their agreement shows little, and RPBE has no dispersion, so it binds large fragments too weakly. A star marks what is adsorbed. Each fragment is alone in its cell on a clean face, where a film that grows is crowded and rough. Energies are electronic, with no zero-point energy unless they say so. The slab is Al60Cu55, with its lowest 80 atoms held, in a cell of 1.23 nm² by 27.5 Å, with a dipole correction. Its k-mesh is 2×2 shifted for structures and 3×3 shifted for energies, which are extrapolated from a Gaussian smearing of 0.2 eV. Each energy had a search for lower electronic states. rev-vdW-DF2's also tested for a magnet, and the other methods have spin only where it found one. Wavenumbers are with the slab held still, so by the reduced mass the stretch of a bond to one of its atoms is too low, by up to about half where that atom is much the lighter. Reactants and products are each at their lowest found, and apart, from runs that aren't among those timed here. Atoms count as bonded within 1.22 times the sum of their covalent radii plus 0.1 Å, and hollows of different stacking aren't told apart.", "search": "The learned potential PET-MAD began 18 scans and 40 guesses with the bonds half made, and refined the lowest, which it also tried at 24 other places. Another learned potential climbed from 32 copies of the lowest tops. DFT tried 4 of the lowest paths, and a lower one may exist. Moves between sites and conformers are taken to be faster than the step. One calculator jumped between all these structures, which is the likely cause of any warning on its trajectory's energy.", "known_errors": ["Against 15 barriers of small molecules on Ru, Rh, Ir and NiAl, derived from measurements (three are those of functionals that match molecular beams, one of them RPBE), the mean absolute error was 0.41 eV (46% of the mean size) in rev-vdW-DF2, 0.50 (55%) in r²SCAN+rVV10, 0.35 (39%) in optB88-vdW and 0.16 (18%) in RPBE. On average rev-vdW-DF2 put the 7 from the gas 0.56 eV (77%) too low, the 5 splittings on the surface 0.29 eV (31%) too low and the 3 recombinations 0.28 eV (22%) too high. In rev-vdW-DF2, 29 differences between them of over 0.2 eV (0.87 on average) were 58% off, and 86% had the right sign. So rev-vdW-DF2 missed our pass mark (0.2 eV and 25%, with differences under 50% off and 85% right in sign). RPBE met it. Trends between faces are barely tested. No measured case had a halogen, a precursor or a large ligand, or was on Mo or a silicide.", "A random 162 steps were searched again on PET-MAD alone, about three times as hard and from another seed. In rev-vdW-DF2 its top was over 0.1 eV lower (about 14% of a typical barrier) in 24, and that much higher in 11. Only 10 of the lower ones were converged saddles that lead to the products, and those were at most 0.5 eV lower.", "As a test of the program alone, VASP made r²SCAN+rVV10 single points on the same structures for 1099 steps of smaller fragments without spin. Its barriers differed from our DFT code's by a mean 0.004 eV (0.6% of their mean size), and by at most 0.03."], "outcome": "The top is a saddle that was converged on DFT's forces, with a negative curvature along its mode. DFT relaxations from its two sides gave the structures before and after it. Those could stop at 0.05 eV/Å, so either may be a shelf and no true minimum.", "top_above_the_reactants_eV": {"rev-vdW-DF2": 1.6, "r²SCAN+rVV10": 1.62, "optB88-vdW": 1.58, "RPBE": 1.7, "range": "0.12 eV, 7% of their mean size (0.04 eV without RPBE)"}, "reaction_energy_eV": {"rev-vdW-DF2": 0.5, "r²SCAN+rVV10": 0.4, "optB88-vdW": 0.4, "RPBE": 0.39, "range": "0.11 eV, 26% of their mean size (0.10 eV without RPBE)", "signs": "agree"}, "rates": {"about": "By transition-state theory, at kT/h over the highest in free energy of the top and the two sides, with no tunnelling, diffusion or count of equivalent paths. Where two fragments meet, a constant is per site, and is to be multiplied by both coverages. The adsorbate's atoms vibrate harmonically on a rigid slab, with imaginary modes and those under 50 cm⁻¹ raised to that, which understates the entropy of what is loosely bound.", "°C": [200, 300, 400], "forward": {"rev-vdW-DF2_zero_point_change_to_the_top_eV": -0.1, "rev-vdW-DF2_prefactor_over_the_top_at_300_°C_per_s": "4.8e+12", "log10_rate_constant_per_s": {"rev-vdW-DF2": [-3.4, -0.5, 1.5], "r²SCAN+rVV10": [-3.5, -0.7, 1.4], "optB88-vdW": [-3.2, -0.4, 1.6], "RPBE": [-4.5, -1.4, 0.7], "range": [1.3, 1.0, 0.9], "range_without_RPBE": [0.3, 0.3, 0.2]}}, "backward": {"rev-vdW-DF2_zero_point_change_to_the_top_eV": 0.01, "rev-vdW-DF2_prefactor_over_the_top_at_300_°C_per_s": "1.1e+12", "log10_rate_constant_per_s": {"rev-vdW-DF2": [0.2, 2.2, 3.7], "r²SCAN+rVV10": [-1.0, 1.3, 2.8], "optB88-vdW": [-0.6, 1.5, 3.1], "RPBE": [-2.0, 0.4, 2.1], "range": [2.2, 1.8, 1.6], "range_without_RPBE": [1.2, 0.9, 0.9]}}}, "in_rev-vdW-DF2": {"apart": {"CHCHC*": "C to 2 Al and 2 Cu; C to 1 Al", "CH*": "C to 2 Al and 2 Cu", "CHC*": "C to 2 Al; C to 1 Al"}, "along_the_path": {"before": {"eV_against_the_top_on_the_structures_mesh": -0.16, "parting_C2–C4_Å": 1.56, "bonded": "C to 2 Al and 2 Cu (×2); C to 1 Al"}, "top": {"eV_against_the_top_on_the_structures_mesh": 0.0, "parting_C2–C4_Å": 1.96, "bonded": "C to 2 Al and 2 Cu (×2); C to 1 Al and 1 Cu"}, "after": {"eV_against_the_top_on_the_structures_mesh": -1.19, "parting_C2–C4_Å": 3.28, "bonded": "C to 3 Al and 2 Cu; C to 2 Al; C to 2 Al and 2 Cu"}}, "at_the_top": {"bonds_to_the_slab_Å": {"C1–Al(s)": [2.0, 2.14], "C1–Cu(s)": [2.12, 2.23], "C2–Al(s)": [1.97], "C2–Cu(s)": [2.36], "C4–Al(s)": [2.0, 2.13], "C4–Cu(s)": [2.15, 2.19]}, "own_bonds_Å": {"C1–C2": 1.46, "C2–H3": 1.1, "C4–H5": 1.1}, "bader_charge_e": -3.22, "bader_charges_e": {"C1": -1.41, "C2": -0.59, "H3": 0.04, "C4": -1.3, "H5": 0.03}, "work_function_eV": {"clean": 4.09, "with_it": 4.0}, "d_band_centre_of_the_bonded_atoms_when_clean_eV": -3.6, "largest_move_of_a_slab_atom_Å": 1.27, "wavenumbers_cm-1": "187i 264 322 365 396 402 479 531 757 823 920 1058 1122 2959 3015", "structure_Å": "C1 0.00 0.00 0.72; C2 -0.75 0.98 1.49; H3 -0.55 1.08 2.57; C4 -0.89 2.88 1.03; H5 -0.88 3.20 2.09; Cu(s) -0.21 0.09 -1.39; Al(s) 1.87 -0.46 0.18; Cu(s) 0.82 1.95 0.02; Al(s) -1.14 -1.73 0.17; Al(s) -2.42 1.46 0.58; Cu(s) -2.47 3.91 0.01; Al(s) 0.04 4.32 0.00"}}, "notes_on_the_results": {"doubts": ["The top moves an atom of the slab by 1.27 Å, so it doesn't simply lie on the face as that was cut."]}, "run_times": ["a search for a fragment's poses with the learned potential PET-MAD (120 atoms): 574 s on 16 vCPUs (AMD EPYC).", "a search for a step's saddles with the learned potential PET-MAD (120 atoms): 1,359 s on 16 vCPUs (Intel Xeon).", "rev-vdW-DF2 search for a saddle and its ends in our DFT code, with the learned potential PET-MAD choosing the steps, 2 runs (120 atoms): 839 to 2,525 s each on 16 vCPUs (AMD EPYC, Intel Xeon).", "rev-vdW-DF2 relaxation of a slab in our DFT code (115 atoms): 109 s on 16 vCPUs (Intel Xeon).", "rev-vdW-DF2 single point on a slab in our DFT code, with a search for lower electronic states, 3 runs (115 to 120 atoms): 61 to 696 s each on 16 vCPUs (AMD EPYC, Intel Xeon).", "r²SCAN+rVV10 single point on a slab in our DFT code, with a search for lower electronic states, 2 runs (115 to 120 atoms): 171 to 181 s each on 16 vCPUs (AMD EPYC).", "optB88-vdW single point on a slab in our DFT code, with a search for lower electronic states, 2 runs (115 to 120 atoms): 118 to 266 s each on 16 vCPUs (Intel Xeon).", "RPBE single point on a slab in our DFT code, with a search for lower electronic states, 2 runs (115 to 120 atoms): 43 to 108 s each on 16 vCPUs (AMD EPYC, Intel Xeon).", "searches for saddles and their ends with a learned potential, and not DFT (120 atoms): 19 s on one shared H100.", "rev-vdW-DF2 force constants of an adsorbate by finite differences in our DFT code (120 atoms): 1,215 s on 16 vCPUs (Intel Xeon)."]}